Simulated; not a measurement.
{"property": "core-level binding energies and their shifts (XPS)", "surface": "bare AlN(10-10)", "species": "EtSH (ethanethiol), after a reaction on the surface. It is split into C2H5S (bonded to the surface's Al) and H (bonded to the surface's N). Within the adsorbate 1 S–H bond opened.", "structure_from": "r²SCAN+rVV10 in our DFT code relaxed it, after a search with a learned potential. That search was for the whole adsorbate and met this product on the way, so other products may lie lower, and the barrier to it wasn't calculated. In that functional it lies at -3.11 eV from the clean slab and the free adsorbate.", "series": ["Core levels of the products of the adsorption of ethyl compounds, EtX, on bare AlN(10-10), changing the head group X", "Core levels of the products of the adsorption of EtSH on the bare nonpolar faces of hexagonal semiconductors, changing the compound", "Core levels of the products of the adsorption of EtSH on AlN(10-10), changing how the surface is ended"], "slab": "The slab was cut from the bulk crystal, with 4 bilayers and a bare, relaxed back. The lowest 2 are held. Here its cell has 48 Al, 48 N, 2 C, S and 6 H in all, on 0.93 nm², which makes 1.08 of the added species per nm².", "definition": "A binding energy is the energy that takes one electron out of that atom's core shell, with the other electrons relaxed and the nuclei held, as in the main line of an X-ray photoelectron spectrum (XPS). It counts from the clean face's vacuum level, with the substrate's own lines held where they are on the clean face, as spectra are aligned in practice. A measured spectrum counts from the sample's Fermi level, and so lies several eV lower, so it's the distances between the lines here, the substrate's included, that compare with one. A shift is this line less the other, so that a positive one is a higher binding energy. Its initial-state part is the change in the depth of the shell's Kohn–Sham level without a hole, and its final-state part is the rest, which is negative where the hole is better screened. Satellites, multiplets and vibrations are left out.", "method": "Plane-wave PAW DFT in VASP 6.6.1, in r²SCAN, HSE06 and PBEsol, all on that one structure, with a cutoff of 450 eV, real-space projectors, Gaussian smearing of 0.05 eV, the Γ point, and the Coulomb kernel cut off across the vacuum. The PAW files are Al_GW, N_GW, C, S_GW and H. Each energy is the difference of two self-consistent total energies, with and without the hole (ΔSCF). The hole is spherical and has no spin, and the rest of the core is frozen. The runs have no spin. The electron leaves the slab. Our own classical correction turns the thin slab, with a hole in every cell, into a thick solid with one hole. It treats the hole as a charge in a layered dielectric (after Komsa and Pasquarello, Phys. Rev. Lett. 110, 095505, 2013), whose permittivity is the slab's own answer to a field in r²SCAN. With a hole the bands' fillings are held, with few or no empty bands, so VASP's warnings of too few bands and of their order are expected. The energy is minimised until a step gains under 3 meV, or for at most 16 steps (twice, if those still gain over 30), in PBEsol from the ground state's orbitals, and then in each other functional from the last one's. That aims at the state which grows out of the ground state, though where the hole pulls an empty level down, electrons can drift into it. Charges are Bader's, from critic2, and count the hole's own. They're only a rough guide to a shift, since a hole makes its atom's basin swell, and the border between two atoms of one element moves easily. So a species' gain of Bader electrons overstates what the hole draws from the slab, most of all where its atom is bonded to the surface. A bond here is a distance within about 0.4 Å of the sum of two covalent radii.", "scale": "The calculation gives only differences, so each functional is made to match one measured line of each element, which no shift depends on: S 2p3/2 at 170.2 eV in H2S gas (as given by Jolly, 1980); C 1s at 290.84 eV in CH4 gas (as given by Wang and Chong, 2025); Al 2p3/2 at 72.7 eV from the Fermi level in aluminium (as given by Preobrajenski et al., 2021), with HSE06 made to match r²SCAN on AlCl3 gas instead; N 1s at 405.52 eV in NH3 gas (as given by Jana and Herbert, 2023). ", "known_errors": "Our lab check was on OH, water and small molecules on oxides, half of them on TiO₂. r²SCAN missed 14 measured shifts between two lines of one element in one sample by 0.30 eV on average, or 11% of their mean size (HSE06 by 0.31 eV and PBEsol by 0.29 eV), and by 1.1 at most, and had the right sign in 14 of the 14 of 0.2 eV or more. It missed 4 distances between lines of unlike elements by 0.34 eV on average, or 0.16% (HSE06 by 0.26 eV and PBEsol by 0.53 eV), and by 0.5 at most. That met our own marks. It had no case like this one, with such a species on this sort of substrate, so these values' errors may be larger. The scale of Al is set in a metallic crystal, and carries over to other materials less well. On such scales r²SCAN's binding energies of gases were off from measurements by -0.1 to +0.1 eV for Sn, -1.2 to -0.3 eV for Ti, -1.1 to -0.3 eV for Cr, +0.3 to +0.4 eV for Fe and +0.2 to +0.9 eV for Co (at most 0.3%), and no other element was tested. A distance between such a line and another element's has that error too, and shifts between like compounds should be surer. On the molecules by which we chose the PAW files, r²SCAN's shifts differed on average from those of all-electron PySCF, whose whole core relaxes, by 0.29 eV for S (6%; 6 molecules; 0.05 eV in the final-state part alone), 0.05 eV for C (1%; 10 molecules; 0.03 eV in the final-state part alone), 0.15 eV for Al (6%; 6 molecules; 0.09 eV in the final-state part alone) and 0.04 eV for N (1%; 8 molecules; 0.02 eV in the final-state part alone). In tests on a few insulators and semiconductors, a line moved by 0.03 eV on average and 0.16 at most with the holes twice as far apart, at the same coverage (21 holes, in PBEsol); by 0.03 eV on average and 0.10 at most with a thicker slab (9 holes, in PBEsol); by 0.01 eV on average and 0.08 at most with a finer k-mesh (15 holes, in PBEsol); by 0.03 eV on average and 0.13 at most with a cutoff of 600 eV and exact projectors (9 holes, in r²SCAN). Between our thin slabs of one compound, the distance of the substrate's own lines from each other varies by up to about 0.4 eV (0.7 in SrTiO₃). No shift of a surface species from a free molecule was checked against measurements, and such a one also has the error of the face's vacuum level. The lines are for this coverage, and include the field of the species in the other cells. In three PBEsol tests outside metals, a quarter of the coverage moved a line by 0.14 to 0.37 eV, or 14 to 27% of the species' change to the vacuum level. A line also depends on its structure: bonds 0.02 Å shorter moved one molecule's Hf 4f by 0.22 eV.", "substrate": {"about": "Its own lines are of a hole on one atom near the clean slab's middle, which is only 4 Å under its outermost atoms, moved by their initial-state shifts to the mean of that element's atoms there.", "binding_energy_eV": {"Al 2p3/2": {"r²SCAN": 77.53, "HSE06": 77.4, "PBEsol": 77.48}, "N 1s": {"r²SCAN": 401.11, "HSE06": 401.12, "PBEsol": 401.35}}, "electronic_permittivity_in_the_slab's_middle_in_r²SCAN": 4.4, "change_of_the_vacuum_level_from_the_clean_face's_in_r²SCAN_eV": -0.2}, "lines": [{"line": "S 2p3/2", "atom": "S1", "which_is": "S in C2H5S, bonded to C, and to 2 Al of the surface", "atoms_like_it_with_itself": 1, "bond_lengths_ang": {"C": [1.84], "surface Al": [2.39, 2.54]}, "height_over_the_clean_face's_outermost_heavy_atom_ang": 2.0, "binding_energy_eV": {"r²SCAN": 166.99, "HSE06": 166.99, "PBEsol": 167.11}, "shifts": [{"from": "free EtSH's S bonded to H and C", "eV": {"r²SCAN": -2.18, "HSE06": -2.2, "PBEsol": -2.11}, "initial-state_part_in_r²SCAN_eV": -0.06, "final-state_part_in_r²SCAN_eV": -2.12}], "in_r²SCAN": {"bader_charge_without_and_with_the_hole_e": [-0.86, -0.5], "species'_gain_of_bader_electrons_with_the_hole": 0.24, "correction_for_the_hole's_images_already_included_eV": 3.68}}, {"line": "C 1s", "atom": "C2", "which_is": "C in C2H5S, bonded to 2 H, C and S", "atoms_like_it_with_itself": 1, "bond_lengths_ang": {"H": [1.09, 1.09], "C": [1.52], "S": [1.84]}, "height_over_the_clean_face's_outermost_heavy_atom_ang": 2.8, "binding_energy_eV": {"r²SCAN": 289.84, "HSE06": 289.86, "PBEsol": 289.87}, "shifts": [{"from": "free EtSH's C bonded to 2 H, C and S", "eV": {"r²SCAN": -1.69, "HSE06": -1.7, "PBEsol": -1.72}, "initial-state_part_in_r²SCAN_eV": -0.17, "final-state_part_in_r²SCAN_eV": -1.52}], "in_r²SCAN": {"bader_charge_without_and_with_the_hole_e": [-0.09, -1.06], "species'_gain_of_bader_electrons_with_the_hole": 0.19, "correction_for_the_hole's_images_already_included_eV": 3.83}}, {"line": "C 1s", "atom": "C3", "which_is": "C in C2H5S, bonded to 3 H and C", "atoms_like_it_with_itself": 1, "bond_lengths_ang": {"H": [1.09, 1.09, 1.09], "C": [1.52]}, "height_over_the_clean_face's_outermost_heavy_atom_ang": 3.3, "binding_energy_eV": {"r²SCAN": 289.61, "HSE06": 289.61, "PBEsol": 289.61}, "shifts": [{"from": "free EtSH's C bonded to 3 H and C", "eV": {"r²SCAN": -1.29, "HSE06": -1.3, "PBEsol": -1.31}, "initial-state_part_in_r²SCAN_eV": -0.06, "final-state_part_in_r²SCAN_eV": -1.23}], "in_r²SCAN": {"bader_charge_without_and_with_the_hole_e": [0.07, -1.09], "species'_gain_of_bader_electrons_with_the_hole": 0.14, "correction_for_the_hole's_images_already_included_eV": 4.0}}, {"line": "Al 2p3/2", "atom": "Al4", "which_is": "surface Al bonded to 3 N, and to S of the species", "atoms_like_it_with_itself": 1, "bond_lengths_ang": {"N": [1.8, 1.87, 1.92], "species S": [2.54]}, "height_over_the_clean_face's_outermost_heavy_atom_ang": 0.0, "binding_energy_eV": {"r²SCAN": 77.98, "HSE06": 77.91, "PBEsol": 77.9}, "shifts": [{"from": "the substrate's own line", "eV": {"r²SCAN": 0.44, "HSE06": 0.51, "PBEsol": 0.42}, "initial-state_part_in_r²SCAN_eV": 0.46, "final-state_part_in_r²SCAN_eV": -0.02}], "in_r²SCAN": {"bader_charge_without_and_with_the_hole_e": [2.36, 2.44], "correction_for_the_hole's_images_already_included_eV": 3.39}}, {"line": "Al 2p3/2", "atom": "Al5", "which_is": "surface Al bonded to 3 N, and to S of the species", "atoms_like_it_with_itself": 1, "bond_lengths_ang": {"N": [1.85, 1.89, 1.91], "species S": [2.39]}, "height_over_the_clean_face's_outermost_heavy_atom_ang": 0.0, "binding_energy_eV": {"r²SCAN": 78.44, "HSE06": 78.37, "PBEsol": 78.33}, "shifts": [{"from": "the substrate's own line", "eV": {"r²SCAN": 0.91, "HSE06": 0.96, "PBEsol": 0.85}, "initial-state_part_in_r²SCAN_eV": 0.9, "final-state_part_in_r²SCAN_eV": 0.01}], "in_r²SCAN": {"bader_charge_without_and_with_the_hole_e": [2.37, 2.46], "correction_for_the_hole's_images_already_included_eV": 3.41}}, {"line": "N 1s", "atom": "N6", "which_is": "surface N bonded to H and 3 Al", "atoms_like_it_with_itself": 1, "bond_lengths_ang": {"H": [1.02], "Al": [1.89, 1.9, 1.91]}, "height_over_the_clean_face's_outermost_heavy_atom_ang": 0.0, "binding_energy_eV": {"r²SCAN": 402.36, "HSE06": 402.37, "PBEsol": 402.51}, "shifts": [{"from": "the substrate's own line", "eV": {"r²SCAN": 1.26, "HSE06": 1.25, "PBEsol": 1.15}, "initial-state_part_in_r²SCAN_eV": 0.61, "final-state_part_in_r²SCAN_eV": 0.65}], "in_r²SCAN": {"bader_charge_without_and_with_the_hole_e": [-2.03, -1.6], "correction_for_the_hole's_images_already_included_eV": 3.37}}], "agreement_of_the_functionals": {"shifts_whose_sign_they_agree_on": 6, "shifts_whose_sign_they_disagree_on": 0, "their_mean_span": "0.07 eV, or 6% of the shifts' mean size"}, "clean_face's_top_atoms'_binding_energies_in_r²SCAN_eV": ["N bonded to 3 Al, 0.0 Å deep: 400.17", "Al bonded to 3 N, 0.2 Å deep: 78.31", "Al bonded to 4 N, 0.8 Å deep: 77.14", "N bonded to 4 Al, 0.8 Å deep: 401.69"], "structure": {"about": "In Å, with z along the outward normal. The atoms with lines are numbered, and the rest of the species and the slab's nearest atoms follow.", "cell_ang": [[10.556, 0.0, 0.0], [-4.685, 8.773, 0.0], [0.0, 0.0, 23.0]], "atoms": ["S1 0.00 0.00 0.00", "C2 0.71 -1.51 0.76", "C3 -0.37 -2.42 1.30", "Al4 1.26 0.95 -1.99", "Al5 -1.21 -0.53 -1.99", "N6 -2.21 1.10 -2.02", "H 0.08 -3.27 1.83", "H -1.02 -1.89 2.01", "H -0.98 -2.82 0.49", "H 1.36 -1.15 1.55", "H 1.32 -2.02 0.01", "H -2.31 1.38 -1.04", "N 0.49 2.58 -2.03", "N 0.33 -0.34 -2.99", "Al -3.91 0.88 -2.82", "N -2.39 -1.76 -2.80", "Al -1.09 2.39 -2.86", "N 3.00 1.10 -2.78", "N -7.71 -1.83 -2.03", "N -10.45 -3.22 -2.05", "Al -9.34 -1.99 -2.85", "Al 1.60 3.81 -2.78", "N -3.59 0.41 -4.65", "N -7.91 -4.75 -2.88", "Al -12.10 -3.46 -2.79", "N -0.89 1.87 -4.68", "N -10.64 -6.20 -2.84", "Al 0.03 0.20 -4.72", "Al 2.73 1.65 -4.65", "N -4.96 -0.35 -2.00", "Al -2.68 -1.25 -4.66", "Al -6.63 -0.55 -2.75", "Al 4.05 2.49 -2.20", "Al -4.12 -1.89 -2.21", "Al -9.64 -4.77 -2.27"]}, "run_times": ["the ground state of a slab in VASP, in PBEsol and then r²SCAN and then HSE06, with its answer to a field (105 atoms): 426 s on 16 vCPUs (Intel Xeon).", "a core hole of a slab in VASP, in PBEsol and then r²SCAN and then HSE06, 6 runs (105 atoms): 274 to 321 s each on 16 vCPUs (AMD EPYC, Intel Xeon)."]}